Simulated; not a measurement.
{"formula": "K2Te3", "space_group": "Pnma", "property": "point defect", "of": {"defect": "Te vacancy", "site": ["Te", "4c", 0.2392, 0.25, 0.7915]}, "method": {"name": "r²SCAN+rVV10 supercell at one k-point, searched from several starting structures in PBEsol, corrected for its size, and set against HSE06's band edges", "program": "VASP 6.6.1, with our DFT code for the band edges and the permittivity, and pydefect 0.10.1 for the correction", "known_error": "Seven anion vacancies' levels were 0.6 eV from measured ones on average; formation energies were 0.5 eV off for Schottky and Frenkel pairs, nearly all in halides, and a like calculation of neutral oxygen vacancies was 0.8 eV off."}, "notes": ["Charges from +2 to −2 were calculated, in a supercell of 60 atoms whose images lie 10.1 Å apart. There, at one mean-value k-point, away from Γ, VASP relaxed 14 defect structures with PBEsol, and then, with r²SCAN+rVV10, the best at each charge that the defect held. A relaxation stops, often at its first step in the second functional, once it is predicted to gain under 4 meV more in the first or 8 meV in the second, and that gain is counted. One that runs out of steps may have up to 50 meV left. The size correction (after Kumagai and Oba) uses a static permittivity of 5 to 20 by axis. Of three sites it is on the one that is lowest at a charge of 0, by 0.07 and 0.43 eV in PBEsol. Its other charges were started only there, and on another site its levels may differ.", "Only the nearest neighbours are listed, so longer bonds may be left out.", "The remaining notes are on the crystal's structure and ground state.", "Without spin–orbit coupling, a narrow gap in r²SCAN+rVV10 of a compound of Sb, Te, Hg or Tl can be too wide as well as too narrow."], "caution": "Some of these results are doubtful; see the notes after them.", "values": {"host_band_gap_eV": 1.26, "stable_charges": [0, -2], "further_charges_may_be_stable": true, "transition_levels": [{"charges": "0/-2", "above_valence_band_eV": 1.03, "below_conduction_band_eV": 0.23}], "formation_energy_with_fermi_level_at_valence_band_top_eV": {"0": 0.7, "-1": 1.81, "-2": 2.77}, "formation_energy_with_fermi_level_in_mid_gap_eV": 0.7, "growth_for_these_energies": {"favours_the_defect": "most", "chemical_potentials_from_elements_at_0_K_eV": {"Te": -0.24}, "in_equilibrium_with": ["solid K₂Te₂ (structure by analogy)"]}, "opposite_growth": {"chemical_potentials_from_elements_at_0_K_eV": {"Te": -0.02}, "in_equilibrium_with": ["solid K₂Te₅ (structure by analogy)"], "adds_to_formation_energy_eV": 0.22}, "capture_of_a_carrier": {"charge_before": -2, "captures": "hole", "zero_phonon_line_eV": 0.96, "relaxation_energy_eV": 0.35, "mean_phonon_energy_meV": 9, "huang_rhys_factor": 37.6, "classical_barrier_to_nonradiative_capture_eV": 0.26, "emission_peak_if_radiative_eV": 0.61, "emission_width_at_300_K_eV": 0.32}}, "structure": {"cell": {"a": 15.983, "b": 10.077, "c": 4.569}, "sites": [["K", "8d", 0.1232, 0.0296, 0.2199], ["Te", "4c", 0.0169, 0.25, 0.696], ["Te", "4c", 0.2392, 0.25, 0.7915], ["Te", "4c", 0.3767, 0.25, 0.1882]], "relaxed_in": "r²SCAN+rVV10", "starting_structure": "a measured one from the Crystallography Open Database"}, "ground_state": {"method": "r²SCAN+rVV10", "program": "our DFT code", "energy_above_hull_meV_per_atom": 0, "magnetic_order": "none"}, "notes_on_the_results": {"notes": ["Aligned by the mean electrostatic potential, HSE06's valence-band top lies 0.29 eV below r²SCAN+rVV10's, and its conduction-band bottom 0.17 eV above r²SCAN+rVV10's, whose gap is 0.80 eV with the supercell's settings. These values leave out spin–orbit coupling, which narrows the ground state's gap by 0.02 eV. Unless it is said below, a deep level stays put while those edges move, so its depth changes by that edge's shift.", "The level (0/−2) takes more than one electron at once, but there the charge −1 lies 0.07 eV higher, so near that a negative U isn't shown.", "At a charge of 0, its nearest Te (at first 2.85 Å away) moves about 0.3 Å inwards. At a charge of −2, one Te atom nearby moves 1.5 Å, to lie between two empty sites, and then has 1 Te at 2.80 Å.", "At a charge of −2 the defect can capture a hole from the valence-band top, which frees 0.96 eV. The atoms then move, by 13.6 amu^½ Å in mass-weighted distance, and give 0.35 eV to phonons, so the emission peaks at 0.61 eV. Of that relaxation, 0.08 eV is the correction for the cell's size, mostly for the ions' polarisation beyond it. The motion and its forces are only those within the cell. By the forces that set off that motion, the phonons' mean energy is 9 meV, and so the Huang–Rhys factor is 38. That makes the band 0.14 eV wide at half its height in the cold, and 0.32 eV at 300 K. The two states' parabolas cross 0.26 eV up, which is the classical barrier to capture without light. Any error in HSE06's gap passes into these energies. This capture is at the level (−1/−2), 0.96 eV above the valence-band top and 0.30 eV below the conduction-band bottom. That isn't among the levels above, since the state at a charge of −1 misses being stable by 0.07 eV where it comes nearest. In that state, with one unpaired electron and 70% of the atoms' spin on two Te, its nearest Te (at first 2.85 Å away) moves about 0.3 Å inwards. Stiff modes rule the phonons' mean energy, so the Huang–Rhys factor is a lower bound. In our tests in GaN, this method's emission peaks were 0.15 to 0.9 eV too low.", "That near the conduction-band bottom, and at so high a charge, (0/−2) may not lie in the gap at all, given the error of the correction for the cell's size.", "The remaining notes are on the crystal's structure and ground state.", "Learned potentials relaxed some other structures of this formula and put them higher, and DFT didn't calculate them, so one may still be lower."]}, "run_times": {"this_property": ["Our DFT code, r²SCAN single point, 2 runs (20 atoms): 26 s (60 k-points) and 32 s (16 k-points) on 4 vCPUs.", "Our DFT code, r²SCAN single point with band energies, 2 runs (20 atoms, 36 k-points): 34 s (bands at 26 k-points) and 93 s (bands at 73 k-points) on 4 vCPUs (Intel Xeon 6975P-C).", "Our DFT code, HSE06 single point with band energies (20 atoms, 20 k-points, bands at 4 k-points): 6.3 min on 32 vCPUs (Intel Xeon).", "Our DFT code, r²SCAN single point with band energies (20 atoms, 32 k-points, bands at 4 k-points): 49 s on 4 vCPUs (Intel Xeon Platinum 8488C).", "Our DFT code, r²SCAN DFPT Γ-point phonons, permittivity and Born charges with their ground state (20 atoms, 36 k-points, 312-point k-mesh for the density and further k-points of its own for the field's response): 23 s on one H100 GPU.", "pydefect, finite-size charge corrections, 13 runs: 2 to 4 s each on 4 vCPUs, summing to 41 s.", "Its runs, timed or not, include those on the perfect crystal, and any on an element, but not those behind its hull of competing phases."]}}